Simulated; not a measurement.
{"formula": "Y2MnC4", "space_group": "P-1", "property": "magnetic ground state among collinear orders", "method": {"name": "r²SCAN", "program": "dft", "known_error": "On metals of V to Ni other than oxides and halides in our tests, it told rightly whether a magnet has a net moment or is an antiferromagnet in 82 of 96, made strong magnets' net moments 14% too large on average, and gave moments to 13 of 22 that have no magnetic order. Its competing phases and elements may have used any of our builds. Put on one zero, their energies agreed within 0.13 meV per atom in nine of ten, but about one magnetic run in fifty ended in another state."}, "notes": ["The moments are spins alone, and a site's is that within a sphere whose radius is about 0.4 of its atom's shortest bond.", "A label such as C1 counts that element's sites, in the structure's order.", "Plain r²SCAN's moments in the antiferromagnetic metals that we tested were about right where the measured ones are large, but 1 to 2 μB too high where those are about 2 μB or less. Plain r²SCAN also gives moments, small or large, to many metals that have no magnetic order."], "caution": "Some of these results are doubtful; see the notes after them.", "structure": {"cell": {"a": 5.108, "b": 6.597, "c": 6.625, "alpha": 70.46, "beta": 67.48, "gamma": 67.85}, "sites": [["Y", "2i", 0.1461, 0.2008, 0.0107], ["Y", "2i", 0.3505, 0.4894, 0.3006], ["Mn", "2i", 0.2482, 0.0041, 0.5009], ["C", "2i", 0.0532, 0.7436, 0.5945], ["C", "2i", 0.1311, 0.5298, 0.714], ["C", "2i", 0.3719, 0.781, 0.9722], ["C", "2i", 0.4129, 0.9071, 0.7598]], "relaxed_in": "r²SCAN", "starting_structure": "a calculated one from the Materials Project"}, "values": {"magnetic_order": "antiferromagnetic", "kind_of_order_is_decided_in_this_method": true, "net_moment_μB_per_formula_unit": 0.0, "site_moments_μB": {"Mn": [2.2, -2.2], "C1": [0.06, -0.06]}, "list_of_orders": [{"order": "spins opposed in all of the Mn–Mn pairs at 2.57 Å and all at 6.10 Å", "energy_meV_per_magnetic_atom": -207}, {"order": "spins opposed in all of the Mn–Mn pairs at 2.57 Å and none at 6.10 Å", "energy_meV_per_magnetic_atom": -199}, {"order": "spins opposed in all of the Mn–Mn pairs at 2.57 Å and half at 6.10 Å", "energy_meV_per_magnetic_atom": -198}, {"order": "the ground state's order (spins opposed in half of the Mn–Mn pairs at 2.57 Å and half at 6.10 Å)", "energy_meV_per_magnetic_atom": -164}, {"order": "parallel spins", "energy_meV_per_magnetic_atom": 0}]}, "ground_state": {"method": "r²SCAN", "program": "dft", "energy_above_hull_meV_per_atom": 23}, "notes_on_the_results": {"notes": ["By their coarse meshes of k-points, the list's energies can be several meV off.", "The crystal's relaxation began in space group Ibam with 14 atoms in the primitive cell, and didn't keep that symmetry.", "Spins are opposed in half of the Mn–Mn pairs at 2.55 Å. The spins form (110) layers 2.1 Å apart, two up and two down.", "This is the lowest state found from 22 collinear starts. The list's distances and energies, per Mn, are from rougher runs with fewer k-points, on one structure from earlier in the search, far from the final one. With the two compared states relaxed and with the full k-points, this state lies 110 meV per Mn below parallel spins. The order that is lowest in the list ends 6.1 meV per Mn above this one. The list leaves out further states, from −63 up."]}}